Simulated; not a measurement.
{"formula": "Pt3RhSe8", "space_group": "R-3m", "property": "relaxed structure and formation energy", "method": {"name": "r²SCAN+rVV10", "program": "dft", "known_error": "On layered crystals in our tests, it missed measured formation enthalpies by 0.08 eV per atom and volumes by 1.9% on average. Its competing phases and elements may have used any of our builds. Put on one zero, their energies agreed within 0.13 meV per atom in nine of ten, but about one magnetic run in fifty ended in another state."}, "notes": ["A learned potential took the relaxation's first steps, and DFT finished it. No distortion of lower symmetry was looked for, except any that an order of spins or orbitals brings, so the crystal may be unstable against one.", "The values with spin–orbit coupling rest on a further run, with no atom moved. All the others leave it out.", "The hull is built from a list of measured and predicted phases of these elements, in the same method. Most of those were relaxed by a learned potential and then loosely by DFT, which in a few left the potential's cell as it was.", "In our tests the cohesive energies of 22 transition metals missed by 0.4 eV per atom on average, and a compound carries its elements' errors in proportion.", "The states at the Fermi level are averaged over about 0.1 eV.", "A label such as Se1 counts that element's sites, in the structure's order.", "The formation energy is relative to fcc Pt, fcc Rh and trigonal Se.", "Our list of phases has no other structure of this formula, so none was compared."], "structure": {"cell": {"a": 7.382, "c": 16.607}, "sites": [["Pt", "9d", 0.5, 0, 0.5], ["Rh", "3b", 0, 0, 0.5], ["Se", "6c", 0, 0, 0.2452], ["Se", "18h", 0.1651, 0.8349, 0.5789]], "relaxed_in": "r²SCAN+rVV10", "before_relaxation": {"source": "a calculated one from the Alexandria database", "space_group": "C2/m", "cell": {"a": 12.083, "b": 7.512, "c": 7.225, "beta": 122.09}, "sites": [["Pt", "2a", 0, 0, 0], ["Pt", "4f", 0.25, 0.25, 0.5], ["Rh", "2b", 0, 0.5, 0], ["Se", "4i", 0.2446, 0, 0.2621], ["Se", "4i", 0.2569, 0, 0.7416], ["Se", "8j", 0.0043, 0.2525, 0.2365]]}}, "values": {"formation_energy_eV_per_atom": -0.424, "energy_above_hull_meV_per_atom": 39, "cohesive_energy_eV_per_atom": 4.24, "band_gap_eV": 0.0, "states_at_fermi_level_per_eV_per_atom": 0.31, "unenhanced_sommerfeld_coefficient_mJ_per_K2_per_mol_of_atoms": 0.73, "density_g_per_cm3": 8.39, "volume_Å3_per_atom": 21.77, "magnetic_order": "none", "formation_energy_with_spin_orbit_eV_per_atom": -0.421, "band_gap_with_spin_orbit_eV": 0.0, "states_at_fermi_level_with_spin_orbit_per_eV_per_atom": 0.31, "dimensions_of_bonding": 2, "is_polar": false, "nearest_neighbours_Å": {"Rh–Se": 2.48, "Pt–Se": 2.5}, "neighbours": {"Pt": "6 Se (2 at 2.50 and 4 at 2.51 Å) [PtSe₆ octahedron, angles 84 to 96°]", "Rh": "6 Se at 2.48 Å [RhSe₆ octahedron, angles 85 to 95°]", "Se1": "3 Pt at 2.50 Å", "Se2": "1 Rh at 2.48 Å and 2 Pt at 2.51 Å"}, "shortest_distances_of_other_pairs_Å": {"Pt–Pt": 3.69, "Pt–Rh": 3.69}, "lowest_mixture_of_other_formulas": [{"formula": "PtSe2", "space_group": "P-3m1", "share_of_atoms": 0.75, "formation_energy_eV_per_atom": -0.443, "structure_is_from": "the Materials Project"}, {"formula": "RhSe2", "space_group": "Pnma", "share_of_atoms": 0.25, "formation_energy_eV_per_atom": -0.525, "structure_is_from": "the Materials Project"}], "energy_above_that_mixture_meV_per_atom": 39}, "notes_on_the_results": {"notes": ["The crystal's relaxation began in space group C2/m with 12 atoms in the primitive cell, and ended within 0.03 Å of the higher symmetry of space group R-3m.", "Through its 6 Se, Pt shares edges with 4 Pt and 2 Rh. Through its 6 Se, Rh shares edges with 6 Pt.", "The strongest bonds, judged by their lengths, form layers, and the shortest contact between those is Se–Se at 3.60 Å.", "No lower state came from starting with parallel spins."]}, "run_times": {"relaxation_and_ground_state": ["The learned potential PET-MAD, first guess at the structure, which DFT may not use (12 atoms): 12 s on 4 vCPUs (AMD EPYC).", "r²SCAN+rVV10 single point (12 atoms, 36 k-points, spin-polarised): 14 s on 4 vCPUs (AMD EPYC).", "r²SCAN+rVV10 single point, 3 runs (12 atoms, 5×5×5 k-mesh, light settings): from 9 s to 14 s (spin-polarised) on 16 vCPUs (AMD EPYC), summing to 33 s.", "r²SCAN+rVV10 relaxation, 2 runs (12 atoms): 21 s (144 k-points, 8 steps) and 33 s (7×7×7 k-mesh, 7 steps) on 16 vCPUs (AMD EPYC).", "r²SCAN+rVV10 single point with band energies (12 atoms, 189 k-points, bands at 258 k-points): 32 s on 16 vCPUs (AMD EPYC).", "r²SCAN+rVV10 single point with density of states (12 atoms, 75 k-points, 600-point k-mesh for the density of states): 16 s on 16 vCPUs (AMD EPYC).", "r²SCAN+rVV10+SOC single point with density of states (12 atoms, 75 k-points, 600-point k-mesh for the density of states): 58 s on 16 vCPUs (AMD EPYC).", "Together these used 53 vCPU-minutes."]}}